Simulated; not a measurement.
{"formula": "YbTe", "space_group": "Fm-3m", "property": "relaxed structure and ground state", "method": {"name": "OFR2", "program": "VASP 6.6.1", "in_general": "The crystal is relaxed with density functional theory in VASP, a plane-wave PAW code, using OFR2, a meta-GGA functional that takes the density's Laplacian in place of the orbitals' kinetic energy, with spin. DFT starts from a learned potential's guess (PET-MAD or PET-OMat) where that lies near the starting structure, and from the starting structure too where the guess goes far. A few collinear magnetic orders are tried wherever a moment survives, and the relaxation keeps the starting symmetry unless such an order lowers it. All this is at 0 K, for perfectly ordered crystals, without zero-point energy, spin–orbit coupling, a Hubbard U or long-range dispersion forces. VASP gives the energies, forces and stresses, and our own optimiser moves the atoms and the cell, with the stress corrected for the finite cutoff. In our tests 14 of 17 magnets with up to four atoms gave a result, for 4 to 38 core-hours each, and most larger ones hadn't after three hours on 16 CPUs. Its stress missed its energy's slope by enough to move the volumes of elemental H, Mn and Fe by 4 to 5%, and its forces on Zr were noisy by up to 0.08 eV/Å. Two elements that it doesn't take here converged in it to energies that seem too low by over 0.1 eV per atom, and a compound could do the same.", "caveats": ["In our tests this functional took one or more elements, which it isn't run on, to energies that seem too low by over 0.1 eV per atom. A compound could do the same."]}, "caution": "Some of these results are doubtful; see the notes after them.", "values": {"volume_Å3_per_atom": 29.45, "density_g_per_cm3": 8.48, "formation_energy_eV_per_atom": -1.689, "band_gap_eV": 0.0, "magnetic_order": "none"}, "structure": {"cell": {"a": 6.176}, "sites": [["Yb", "4a", 0, 0, 0], ["Te", "4b", 0.5, 0.5, 0.5]], "relaxed_in": "OFR2", "starting_structure": "a measured one from the Crystallography Open Database", "before_relaxation": {"space_group": "Fm-3m", "cell": {"a": 6.366}, "sites": [["Yb", "4a", 0, 0, 0], ["Te", "4b", 0.5, 0.5, 0.5]]}}, "measured": ["Measured at an unlisted temperature: a = 6.366 Å (Colloques Internationaux du Centre National de la Recherche Scientifique 157, 397, 1967; COD 1540129). The relaxed volume is 8.7% smaller."], "notes_on_the_results": {"notes": ["Relaxed YbTe: space group Fm-3m, 2 atoms in the primitive cell, 29.45 Å³ per atom, 8.48 g/cm³", "Neighbours: Yb has 6 Te at 3.09 Å [YbTe₆ octahedron]. Te has 6 Yb at 3.09 Å.", "Formation energy: −1.689 eV per atom, from fcc Yb (space group Fm-3m) and trigonal Te (space group P3_121).", "Magnetism: no moments. No lower state came from starting with parallel spins.", "Band gap (OFR2): none, as the valence and conduction bands overlap, by at least 0.18 eV. The density of states at the Fermi level, averaged over about 0.1 eV, is 0.51 per eV per atom. But OFR2 puts ytterbium's filled 4f states too high, which often closes a gap. The electrons here nearly fill whole bands, so the real crystal may well be a semiconductor."], "on_the_method": {"caveats": ["The density of states at the Fermi level, averaged over about 0.1 eV, is 0.51 per eV per atom. But OFR2 puts ytterbium's filled 4f states too high, which often closes a gap."]}}, "run_times": {"this_calculation": ["VASP, OFR2 single point, 3 runs (2 atoms, light settings): from 41 s (9×9×9 k-mesh) to 57 s (4×4×4 k-mesh, spin-polarised) on 4 vCPUs, summing to 2.4 min.", "The learned potential PET-OMat, finite-difference Hessian to precondition DFT's relaxation, 2 runs (2 atoms): 7 to 8 s each on 4 vCPUs.", "VASP, OFR2 relaxation, 2 runs (2 atoms): 4.3 min (12×12×12 k-mesh, 3 steps) and 5.2 min (9×9×9 k-mesh, 5 steps) on 4 vCPUs (AMD EPYC).", "VASP, OFR2 single point with band energies (2 atoms, 9×9×9 k-mesh, bands at 72 k-points): 1.9 min on 4 vCPUs (AMD EPYC).", "Together these used 56 vCPU-minutes."]}}